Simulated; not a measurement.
{"formula": "RbBaAsI6", "space_group": "P312", "property": "orbital make-up of the electronic states", "method": {"name": "r²SCAN+rVV10, with Löwdin's projections of the states", "program": "our DFT code", "known_error": "In our tests on 61 crystals, our DFT code and VASP agreed within 0.05 eV on a centre and 1 point on a share nine times in ten, but another choice of orbitals often changes a share by 10 to 60% of itself, and typically moves a centre by 0.1 eV, or by 0.3 for an early metal's d and 0.7 for a metal's p."}, "notes": ["Our DFT code projects the states on free atoms' orbitals, made orthogonal by Löwdin's method, and our own script averages over energy, so counts and shares are approximate.", "A shell's centre is the mean energy of the middle 80% of its filled states, over all its element's atoms, and its marks are the means around their 10% and 90% points. Its count includes its share of the bonds, so a formally empty shell has one too.", "Energies are from the valence-band top, and states are counted down to −17 eV. A shell may have gaps between its marks, so its centre is a mean and needn't be a level. Weight in a distant band can pull a mark far out, and the centre too.", "The shares of the highest filled and the lowest empty state are means over any states that are degenerate with them. Those within 0.3 eV can differ, since a flatter band nearby can outweigh that state.", "The rest of the states lies in shells that aren't named, such as most elements' outer s, or in no orbital, as between the atoms. Most metals' empty p shells aren't projected on, so their neighbours' counts and shares take in part of that weight.", "The empty d shell of Ba is projected on for the shares, and not for the counts.", "The d shell of Ba is wide enough to take in part of the neighbours' states, so its weight in the filled states can be too high.", "These states are calculated without spin–orbit coupling, which would split Ba 5p, I 5p and Rb 4p.", "The remaining notes are on the crystal's structure and ground state.", "The gap of a halide in r²SCAN+rVV10 is typically 25 to 35% too narrow, by our tests.", "With spin–orbit coupling a gap in r²SCAN+rVV10 is usually too narrow, so it needn't be nearer the real one than the gap without."], "structure": {"cell": {"a": 8.264, "c": 7.314}, "sites": [["Rb", "1a", 0, 0, 0], ["Ba", "1d", "1/3", "2/3", 0.5], ["As", "1f", "2/3", "1/3", 0.5], ["I", "6l", 0.39, 0.0493, 0.7344]], "relaxed_in": "r²SCAN+rVV10", "starting_structure": "a calculated one from the Alexandria database"}, "values": {"filled_shells": {"Rb 4p": {"electrons_per_atom": 6.0, "centre_eV": -9.85, "lower_mark_eV": -10.0, "upper_mark_eV": -9.8}, "Ba 5p": {"electrons_per_atom": 6.0, "centre_eV": -11.97, "lower_mark_eV": -12.3, "upper_mark_eV": -11.0}, "As 4s": {"electrons_per_atom": 2.0, "centre_eV": -9.73, "lower_mark_eV": -12.7, "upper_mark_eV": -2.3}, "As 4p": {"electrons_per_atom": 2.6, "centre_eV": null, "lower_mark_eV": null, "upper_mark_eV": -2.9}, "I 5p": {"electrons_per_atom": 5.4, "centre_eV": -0.91, "lower_mark_eV": -2.7, "upper_mark_eV": -0.1}}, "shares_within_0.3_eV_of_the_valence_band_top_percent": {"I 5p": 95, "As 4s": 3, "Ba 5d": 2, "the rest": 1}, "shares_within_0.3_eV_of_the_conduction_band_bottom_percent": {"As 4p": 49, "I 5p": 34, "Ba 5d": 5, "the rest": 12}, "shares_of_the_highest_filled_state_percent": {"I 5p": 97, "As 4s": 2, "Ba 5d": 1, "the rest": 1}, "shares_of_the_lowest_empty_state_percent": {"As 4p": 49, "I 5p": 32, "Ba 5d": 7, "the rest": 12}}, "ground_state": {"method": "r²SCAN+rVV10", "program": "our DFT code", "energy_above_hull_meV_per_atom": 105, "magnetic_order": "none"}, "notes_on_the_results": {"notes": ["Part of As 4p lies far down, among the s bands, which pull its lower mark down to −9.0 eV, and can pull its centre too, which comes out at −3.51 eV, so neither is given as a value.", "The highest energy at which Rb 4p holds most of the states is −9.80 eV, and the next band begins 0.45 eV above that. The highest energy at which Ba 5p holds most of the states is −11.80 eV, and the next band begins 0.35 eV above that."]}, "run_times": {"this_property": ["Our DFT code, r²SCAN+rVV10 single point with density of states, 2 runs (9 atoms, 4×4×4 k-mesh, 8×8×8 k-mesh for the density of states): 43 to 49 s each on 16 vCPUs (Intel Xeon).", "Of these, the runs added for the analysis of the shells (methods run: r²SCAN+rVV10) used 11 vCPU-minutes.", "Of these, the runs added for the analysis of the band edges (methods run: r²SCAN+rVV10) used 13 vCPU-minutes.", "A calculation may also rest on runs that weren't added for it."]}}